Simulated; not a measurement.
{"formula": "Ba5V5O14", "space_group": "P-3m1", "property": "surface energy and band edges", "of": {"face": "(1 0 -1 1)", "terminations": ["BaO, with V at 0.90 Å and Ba at 1.58 Å beneath it as cut", "O, with V at 0.65 Å and BaO4 at 1.58 Å beneath it as cut"]}, "method": {"name": "r²SCAN on a slab", "program": "dft"}, "notes": ["The cut isn't flat, but goes round some atoms.", "The cut breaks 26.7 Ba–O (2.62 to 3.36 Å) and 4.0 V–O (1.77 to 2.08 Å) bonds per nm², for the two new faces together.", "The slab's two sides differ, so its energy and stress are their means, and any pair of numbers is in the order of the terminations.", "The slab is bare and stoichiometric. A learned potential (PET-OMat) chose its cut and starting positions, from which r²SCAN relaxed it, with its middle held.", "The remaining notes are on the crystal's structure and ground state.", "r²SCAN can choose the wrong magnetic order, or give one to a crystal that really has none."], "caution": "Some of these results are doubtful; see the notes after them.", "values": {"mean_surface_energy_J_per_m2": null, "ionisation_energy_eV": null, "electron_affinity_eV": null}, "structure": {"cell": {"a": 5.78, "c": 12.003}, "sites": [["Ba", "1a", 0, 0, 0], ["Ba", "2d", "1/3", "2/3", 0.237], ["Ba", "2d", "1/3", "2/3", 0.571], ["V", "1b", 0, 0, 0.5], ["V", "2c", 0, 0, 0.2901], ["V", "2d", "1/3", "2/3", 0.8669], ["O", "2d", "1/3", "2/3", 0.0078], ["O", "6i", 0.1527, 0.8473, 0.397], ["O", "6i", 0.1691, 0.8309, 0.8131]], "relaxed_in": "r²SCAN", "starting_structure": "a calculated one from the Materials Project", "slab": {"atoms": 144, "thickness_A": 27.8, "surface_cell": {"a": 5.76, "b": 13.31, "gamma": 102.5}}}, "ground_state": {"method": "r²SCAN", "program": "dft", "energy_above_hull_meV_per_atom": 0, "magnetic_order": "ferrimagnetic"}, "notes_on_the_results": {"notes": ["The slab, or the cell that it's set against, may not have kept the crystal's state of spins and orbitals. So its figures are unreliable, and none is given as a value.", "In r²SCAN+U (U = 1 eV on V) the crystal has a gap of 0.37 eV. Here it's relaxed and cut without the U, which our slabs keep only for closed shells, or for magnets with a clear gap. The slab's d or f electrons may still have settled in other orbitals than the crystal's, which isn't checked directly.", "The remaining notes are on the crystal's structure and ground state.", "Learned potentials relaxed some other structures of this formula and put them higher, and DFT didn't calculate them, so one may still be lower.", "A distortion to a lower symmetry strains the crystal by up to 0.3% and shifts atoms by up to 0.03 Å, which is averaged out in the structure that is given.", "Without a U, the gap in r²SCAN of a compound with moments on an open d shell can be several times too narrow."], "on_the_method": {"known_error": "None applies, since it gives no value."}}, "run_times": {"this_property": ["The learned potential PET-OMat, first guess at the structure, which DFT may not use (48 atoms): 16 s on 4 vCPUs (AMD EPYC).", "The learned potential PET-OMat, screening and relaxations of candidate slabs, 6 runs: from 9 s (at most 96 atoms) to 9.0 min (at most 200 atoms, 5 faces) on 16 vCPUs, summing to 25 min.", "r²SCAN single point, 27 runs (spin-polarised): from 23 min (48 atoms, 360 k-points) to 17 h (240 atoms, 25 k-points, cell with vacuum) on 32 vCPUs, summing to 80 h.", "r²SCAN single point, 10 runs (spin-polarised): from 3.7 min (48 atoms, 60 k-points) to 87 min (144 atoms, 4 k-points, cell with vacuum) on 16 vCPUs, summing to 3.5 h.", "r²SCAN relaxation in a fixed cell, 6 runs (spin-polarised, cell with vacuum): from 75 min (96 atoms, 8 k-points, 12 steps) to 5.0 h (96 atoms, 21 k-points, 9 steps) on 16 vCPUs, summing to 18 h.", "r²SCAN relaxation in a fixed cell, 9 runs (spin-polarised, cell with vacuum): from 5.0 h (240 atoms, 4 k-points, 6 steps) to 15 h (144 atoms, 4 k-points, 13 steps) on 32 vCPUs, summing to 80 h.", "r²SCAN single point with band energies, 3 runs (spin-polarised, cell with vacuum): from 3.9 h (240 atoms, 9 k-points, bands at 14 k-points) to 6.6 h (240 atoms, 25 k-points, bands at 14 k-points) on 32 vCPUs, summing to 17 h.", "r²SCAN single point with band energies (24 atoms, 24 k-points, bands at 1 k-point, spin-polarised): 1.8 min on 4 vCPUs (Intel Xeon).", "r²SCAN single point with band energies (24 atoms, 50 k-points, bands at 1 k-point, spin-polarised): 63 s on 16 vCPUs (Intel Xeon).", "HSE06 single point with band energies, 2 runs (24 atoms, 24 k-points, bands at 3 k-points, spin-polarised): 4.2 to 30 min each on 16 vCPUs.", "PBEsol+U single point, 2 runs (24 atoms, 9 k-points, spin-polarised): 29 s to 4.6 min each on 4 vCPUs (Intel Xeon).", "PBEsol+U search for the lowest filling of the orbitals (24 atoms, 9 k-points, spin-polarised, light settings): 6.4 min on 4 vCPUs (Intel Xeon).", "HSE06 single point, with its SCF unconverged, 5 runs (spin-polarised, cell with vacuum): from 45 min to 92 min (both of those: 144 atoms, 4 k-points) on 32 vCPUs, summing to 5.5 h.", "HSE06 single point (96 atoms, 8 k-points, spin-polarised, cell with vacuum): 16 h on 32 vCPUs (AMD EPYC).", "r²SCAN single point, with its SCF unconverged, 4 runs (spin-polarised, cell with vacuum): from 58 min (144 atoms, 15 k-points) to 5.6 h (240 atoms, 9 k-points) on 32 vCPUs (AMD EPYC), summing to 8.9 h.", "r²SCAN single point, with its SCF unconverged (96 atoms, 15 k-points, spin-polarised, cell with vacuum): 50 min on 16 vCPUs (Intel Xeon).", "r²SCAN single point, out of memory, 4 runs (spin-polarised, cell with vacuum): from 3 s (96 atoms, 60 k-points) to 6 s (144 atoms, 15 k-points) on 32 vCPUs (Intel Xeon), summing to 16 s.", "r²SCAN relaxation in a fixed cell, with its SCF unconverged, 3 runs (spin-polarised, cell with vacuum): from 33 min (96 atoms, 8 k-points) to 82 min (144 atoms, 4 k-points) on 16 vCPUs (AMD EPYC), summing to 2.7 h.", "r²SCAN relaxation in a fixed cell, with its SCF unconverged (144 atoms, 12 k-points, spin-polarised, cell with vacuum, 3 steps): 4.6 h on 32 vCPUs (AMD EPYC).", "HSE06 single point, out of memory, 4 runs (spin-polarised, cell with vacuum): from 53 s (96 atoms, 8 k-points) to 3.3 min (144 atoms, 4 k-points) on 16 vCPUs, summing to 6.7 min.", "r²SCAN relaxation in a fixed cell, out of memory (144 atoms, 12 k-points, spin-polarised, cell with vacuum): 16 s on 32 vCPUs (Intel Xeon).", "Together these used 7206 vCPU-hours.", "These runs were for 7 cuts of its faces together."]}}